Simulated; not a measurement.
{"formula": "AgSeO4", "space_group": "P-1", "property": "magnetic ground state among collinear orders", "method": {"name": "r²SCAN", "program": "dft", "known_error": "On insulators without a U in our tests, it told rightly whether a magnet has a net moment or is an antiferromagnet in 124 of 135, missed measured ordered moments by 0.4 μB on average, and gave an order to 9 of 22 that really have none. Its competing phases and elements may have used any of our builds. Put on one zero, their energies agreed within 0.13 meV per atom in nine of ten, but about one magnetic run in fifty ended in another state."}, "notes": ["The moments are spins alone, and a site's is that within a sphere whose radius is about 0.4 of its atom's shortest bond.", "A label such as Ag1 counts that element's sites, in the structure's order."], "caution": "Some of these results are doubtful; see the notes after them.", "values": {"magnetic_order": "antiferromagnetic", "kind_of_order_is_decided_in_this_method": true, "net_moment_μB_per_formula_unit": 0.0, "site_moments_μB": {"Ag1": [0.45, -0.45], "Ag2": [0.45, -0.45], "O1": [0.09, -0.09], "O2": [0.11, -0.11], "O3": [0.08, -0.08], "O4": [0.07, -0.07]}, "list_of_orders": [{"order": "the ground state's order (spins opposed in all of the Ag1–Ag2 pairs at 4.58 Å, all of the Ag1–Ag1 pairs at 4.88 Å and none at 4.98 Å)", "energy_meV_per_magnetic_atom": -39}, {"order": "spins opposed in none of the Ag1–Ag2 pairs at 4.58 Å, none of the Ag1–Ag1 pairs at 4.88 Å and all at 4.98 Å", "energy_meV_per_magnetic_atom": -37}, {"order": "spins opposed in none of the Ag1–Ag2 pairs at 4.58 Å, all of the Ag1–Ag1 pairs at 4.88 Å and all at 4.98 Å", "energy_meV_per_magnetic_atom": -35}, {"order": "parallel spins", "energy_meV_per_magnetic_atom": 0}]}, "structure": {"cell": {"a": 4.879, "b": 4.984, "c": 8.194, "alpha": 74.89, "beta": 84.92, "gamma": 72.32}, "sites": [["Ag", "1a", 0, 0, 0], ["Ag", "1f", 0.5, 0, 0.5], ["Se", "2i", 0.0767, 0.6049, 0.7375], ["O", "2i", 0.1058, 0.2561, 0.7619], ["O", "2i", 0.2216, 0.6353, 0.9046], ["O", "2i", 0.2624, 0.1909, 0.2704], ["O", "2i", 0.2524, 0.6929, 0.5603]], "relaxed_in": "r²SCAN", "starting_structure": "a calculated one from the Open Quantum Materials Database"}, "ground_state": {"method": "r²SCAN", "program": "dft", "energy_above_hull_meV_per_atom": 28}, "notes_on_the_results": {"notes": ["By their coarse meshes of k-points, the list's energies can be several meV off.", "Another structure of this formula, one built by analogy with a form of CuSeO₄, in space group Pnma, lies 8 meV per atom below the crystal.", "Spins are opposed in all of the Ag1–Ag2 pairs at 4.58 Å and in all of the Ag1–Ag1 pairs at 4.88 Å. The spins form alternating (1 0 −1) layers, 4.0 Å apart.", "This is the lowest state found from 21 collinear starts. The list's distances and energies, per Ag, are from rougher runs with fewer k-points, on one structure close to the final one. With the two compared states relaxed and with the full k-points, this state lies 31 meV per Ag below parallel spins. The list leaves out further states, from −35 up.", "Without a U, the gap in r²SCAN of a compound with moments on an open d shell can be several times too narrow."]}}